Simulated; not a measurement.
{"formula": "Ba2ZnAl", "space_group": "R3m", "property": "orbital make-up of the electronic states", "method": {"name": "r²SCAN+rVV10, with Löwdin's projections of the states", "program": "our DFT code", "known_error": "In our tests on 61 crystals, our DFT code and VASP agreed within 0.05 eV on a centre and 1 point on a share nine times in ten, but another choice of orbitals often changes a share by 10 to 60% of itself, and typically moves a centre by 0.1 eV, or by 0.3 for an early metal's d and 0.7 for a metal's p."}, "notes": ["Our DFT code projects the states on free atoms' orbitals, made orthogonal by Löwdin's method, and our own script averages over energy, so counts and shares are approximate.", "The remaining notes are on the crystal's structure and ground state.", "r²SCAN+rVV10 can give a metal moments that are too large, or that the real one lacks, and can choose the wrong order."], "caution": "The crystal's structure or ground state is in some doubt; see the notes after the results.", "values": {"filled_shells": null, "shares_at_the_fermi_level_percent": null}, "structure": {"cell": {"a": 4.574, "c": 26.486}, "sites": [["Ba", "3a", 0, 0, 0], ["Ba", "3a", 0, 0, 0.1744], ["Zn", "3a", 0, 0, 0.4204], ["Al", "3a", 0, 0, 0.754]], "relaxed_in": "r²SCAN+rVV10", "starting_structure": "a calculated one from the Alexandria database"}, "ground_state": {"method": "r²SCAN+rVV10", "program": "our DFT code", "energy_above_hull_meV_per_atom": 40, "magnetic_order": "ferromagnetic", "kind_of_order_is_decided_in_this_method": false}, "notes_on_the_results": {"notes": ["A run for this analysis departs from the ground state's: a moment differs by 1.84 μB. So one of the two isn't converged, or they are in different states. For that reason its figures, which follow, don't count as the crystal's values. Filled states per atom, of the shells that this analysis covers, with their centre, and in brackets their mean energies around the 10% and the 90% mark: Ba 5p, 6.0 electrons at −14.37 eV (−14.52 to −14.25); Zn 3d, 10.0 electrons at −7.23 eV (−7.37 to −7.19); Al 3p, 3.4 electrons at −1.58 eV (−5.65 to −0.35). Energies are from the Fermi level, and states are counted down to −17 eV. A shell may have gaps between its marks, and a little weight in a distant band can pull either one far out.", "A run for this analysis departs from the ground state's: a moment differs by 1.84 μB. So one of the two isn't converged, or they are in different states. For that reason its figures, which follow, don't count as the crystal's values. States at the Fermi level, per eV and per atom of each element: Ba 5d 0.612, Zn 3d 0.017 and Al 3p 0.982. So the states there are 46% Ba 5d, 1% Zn 3d, 37% Al 3p and 17% in other orbitals. The d shell of Ba is wide enough to take in part of its neighbours' states, so its share can be too high. All the states, of both spins, per eV and atom: 0.671 at the Fermi level. Below it they average 0.570 over 0.3 eV and 0.708 over 1.5 eV, and above it 0.993 and 1.064. Within 1.5 eV of the Fermi level, and averaged over about 0.1 eV, that density is highest (1.49) at +0.55 eV, and stays above half of that from +0.03 to +1.13 eV. It is lowest (0.49) at −0.10 eV.", "The remaining notes are on the crystal's structure and ground state.", "The magnetic order is undecided, since a rougher run with opposed spins, which are slight within the atomic spheres, ended near or below parallel spins and wasn't followed up."]}, "run_times": {"this_property": ["Our DFT code, r²SCAN+rVV10 single point with density of states, 4 runs (4 atoms, 17×17×17 k-mesh for the density of states, spin-polarised): from 3.4 min (9×9×9 k-mesh) to 6.9 min (14×14×14 k-mesh) on 16 vCPUs (AMD EPYC), summing to 21 min.", "Of these, the runs added for the analysis of the shells (methods run: r²SCAN+rVV10) used 2.9 vCPU-hours.", "Of these, the runs added for the analysis of the Fermi level (methods run: r²SCAN+rVV10) used 2.7 vCPU-hours.", "A calculation may also rest on runs that weren't added for it."]}}